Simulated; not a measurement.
{"film": "amorphous Hf₂Si₂O₅N₂", "guest": "Ag", "charge": "+1", "method": "Plane-wave PAW DFT in our DFT code, at Γ, in fixed periodic cells with one added atom of the guest. Many starts were proposed by a learned potential, and r²SCAN found every structure here, with a cutoff of 330 eV, coarse grids and a held total spin. Energies are single points at those structures, with a free spin and the program's search for lower electronic states, in r²SCAN, r²SCAN+rVV10 and PBEsol at 570 eV, and in HSE06 and DD-PBE0 at 510 eV. (The cutoffs are smooth, and the program's warnings quote their upper ends, 10% higher.) Another method may prefer another site, spin or path than r²SCAN's. DD-PBE0 is PBE0 with 1/ε∞ of exact exchange, here 0.27. A full shell with a wide gap was tested for a magnetic state only in r²SCAN. There is no spin–orbit coupling, and no thermal or zero-point term. A cell's highest filled and lowest empty Kohn–Sham levels are given where they lie at the guest, shifted for its images, which can put them outside the gap.", "cells": "The film is modelled by 6 periodic cells, with no surface, which were chosen from 12 for a low energy, a wide gap and few dangling bonds. First the learned potential PET-MAD-S 1.6 quenched them from the melt at a median rate of about 70 K/ps, with springs to keep hot anions from pairing. r²SCAN, in an earlier build of our DFT code, then aged each by keeping whichever of over 100 local disturbances lowered it, and r²SCAN+rVV10 relaxed it to zero stress. This record uses 2 of them.", "check_against_measurements": "This film and charge haven't been checked. In the method's main check, which it missed, singly charged ions' barriers in SiO₂ and As₂Se₃ were about a quarter too low. Six looser comparisons were from 56% too low to 31% too high, and four disputed or doubtful measurements were missed by factors of 2 to 9.", "known_errors": "Cells' barriers scatter by a median 21% of their mean. A missed chain leaves a barrier too high, and a missed site too low. Searched twice as hard from another seed, 11 barriers under 2.8 eV moved by a mean of 7% (37% at worst). Higher ones are usually too high: 11 moved by a mean of 12% (39% at worst), mostly downwards. The RPA, at r²SCAN's structures, differed from 113 full shells' barriers by a mean of 4%, and VASP's r²SCAN from 14 barriers by 1%. In cells four times as large, 9 barriers at charge +1 moved by a mean of 1.4%, and 3 other saddles weren't found again. Real films have rarer and deeper traps, and other defects, than a few small cells do.", "film_alone": {"atoms_in_a_cell": {"Hf": 20, "N": 20, "O": 50, "Si": 20}, "density_g_per_cm3": 6.31, "r²SCAN_permittivity_at_Γ_as_a_median_of_three_cells": {"static": 11.9, "optical": 3.76}, "gap_at_Γ_eV": {"r²SCAN": 3.48, "r²SCAN+rVV10": 3.44, "PBEsol": 3.03, "HSE06": 4.38, "DD-PBE0": 5.3}}, "definitions": "A cell's barrier is the highest top on the lowest chain of hops found that takes the guest from its lowest site to a site at least 10 Å away, and counts from the lowest site. The search, in r²SCAN, pulled the guest from the low sites in many directions, ran elastic bands between some of them, converged the saddles that mattered, and relaxed to both sides of each. The other methods were run only at the first site and r²SCAN's one or two highest tops, so they can miss their own highest. It's that atom's own barrier, with no field and no other defect. The charge is the whole cell's, and the barrier has no correction for its images. The film's strain energy is that of its atoms as they stand, with the guest taken away, over the untouched film. Its lasting change compares the last site with the first, each emptied and relaxed. Two of the film's atoms count as bonded up to 0.33 Å over their covalent radii's sum, unless both are Si, Ge, B or P and they share two or more N, O or C neighbours. A bond is listed as broken or made only if their distance also changes by over 0.5 Å, and a metal's contacts with metals, Si or Ge aren't listed.", "this_charge's_mean_energy_over_the_stablest_at_mid-gap_eV": {"r²SCAN": 0.0, "HSE06": 0.0}, "mean_barrier_eV": {"r²SCAN": 2.21, "r²SCAN+rVV10": 2.21, "PBEsol": 2.09, "HSE06": 2.2, "DD-PBE0": 2.21}, "methods_spread_percent_of_r²SCAN's": 5, "methods_agree_on_the_cells'_order": true, "rates": {"about": "log₁₀ of the rate a second of such a move, from each method's mean barrier, with an assumed prefactor of 10¹³ a second, no field, and the film and the charge unchanged. An error of 0.2 eV is 1.5 powers of ten at 400 °C.", "100 °C": {"r²SCAN": -16.8, "r²SCAN+rVV10": -16.8, "PBEsol": -15.2, "HSE06": -16.7, "DD-PBE0": -16.8, "r²SCAN's_slowest_and_fastest_cells": [-20.3, -13.4]}, "400 °C": {"r²SCAN": -3.5, "r²SCAN+rVV10": -3.5, "PBEsol": -2.6, "HSE06": -3.5, "DD-PBE0": -3.5, "r²SCAN's_slowest_and_fastest_cells": [-5.5, -1.6]}}, "by_cell": {"cell 1": {"search": "8 paths that a learned potential proposed, 666 pulls and 48 bands met 68 sites and 32 converged saddles, in 15,859 force calls, of which the last 3,598 gained little or nothing. It had gone on from a lower site that was found after it first ended.", "barrier_eV": {"r²SCAN": 2.47, "r²SCAN+rVV10": 2.44, "PBEsol": 2.37, "HSE06": 2.51, "DD-PBE0": 2.51, "RPA on r²SCAN's orbitals, at Γ only, with a screening cutoff of 400 eV": 2.35}, "r²SCAN": {"lowest_site": {"film's_bonds_changed": {"broken": {"Hf–O": 3, "Hf–N": 1}, "made": {"Hf–O": 3, "Hf–N": 1}}, "neighbours_Å": "N 2.24, O 2.31, O 2.37, O 2.56", "guest's_Bader_charge_e": 0.63, "cell's_moment_μB": 0, "highest_filled_level": {"over_the_film's_valence_edge_eV": -0.28, "share_on_the_guest": 0.32}, "film's_strain_energy_eV": 0.21, "atoms_within_3.6_Å_of_the_guest_xyz": "N 1.88 -0.26 -1.18; O 0.36 0.02 2.28; O -2.20 0.79 -0.39; O -0.41 -1.82 -1.76; O -1.55 -1.97 1.15; O -0.37 1.84 -2.12; Si 1.65 1.01 2.27; Si -1.90 1.44 -1.83; Si 3.12 0.35 -0.23; N 2.84 0.18 1.44; O 1.57 2.42 1.47; Hf 1.62 1.25 -2.54; Hf -1.08 -1.22 2.99; Hf -0.33 -3.37 -0.49; Hf 1.74 -1.90 -2.46; O -2.25 0.43 2.78"}, "highest_top": {"distance_from_the_lowest_site_Å": 5.1, "film's_bonds_changed_since_then": {"broken": {"Hf–O": 7, "Hf–N": 5, "Si–O": 1}, "made": {"Hf–O": 7, "Hf–N": 3}}, "neighbours_Å": "O 2.07, O 2.14, O 2.50, N 2.75", "guest's_Bader_charge_e": 0.56, "cell's_moment_μB": 0, "film's_strain_energy_eV": 2.06, "atoms_within_3.6_Å_of_the_guest_xyz": "O 1.30 1.30 0.95; O -0.96 -1.03 -1.61; O -2.22 0.34 1.09; N 2.54 -0.54 -0.90; O -1.27 1.23 -2.12; Hf -2.68 0.09 -0.87; Hf 2.58 -0.31 1.21; N 1.79 -2.47 0.68; Si 2.15 -2.20 -1.02; N -0.26 0.97 3.09; Hf -0.22 -0.17 -3.27; Hf 0.30 2.69 2.07; Hf -1.83 -0.37 2.91; Si 2.82 0.87 -1.81; Hf -0.79 -3.11 -1.54; O -2.76 -2.23 -0.42; N 1.68 0.83 -3.05; O -0.99 -2.20 2.67"}, "hops": [{"top_eV": 1.2, "neighbours_at_the_top_Å": "O 2.26, N 2.27, O 2.37, O 2.50", "next_site_eV": 0.19, "neighbours_there_Å": "O 2.27, N 2.28, O 2.44, O 2.62, O 2.66", "guest_moves_Å": 0.1, "film's_largest_move_Å": 2.7, "lesser_sites_passed": 1}, {"top_eV": 1.88, "neighbours_at_the_top_Å": "O 2.30, N 2.31, O 2.44, O 2.59, O 2.68", "next_site_eV": 1.54, "neighbours_there_Å": "O 2.30, N 2.31, O 2.40, O 2.65", "guest_moves_Å": 0.2, "film's_largest_move_Å": 1.9, "lesser_sites_passed": 2}, {"top_eV": 2.38, "neighbours_at_the_top_Å": "O 2.15, O 2.27, N 2.46, O 2.56, N 2.70, Si 2.71, Hf 2.76", "next_site_eV": 1.91, "neighbours_there_Å": "N 2.33, O 2.34, O 2.39, O 2.49, O 2.62, Hf 2.84", "guest_moves_Å": 3.8, "film's_largest_move_Å": 0.3}, {"top_eV": 2.47, "neighbours_at_the_top_Å": "O 2.07, O 2.14, O 2.50, N 2.75", "next_site_eV": 1.56, "neighbours_there_Å": "N 2.24, O 2.26, N 2.38, O 2.58", "guest_moves_Å": 5.2, "film's_largest_move_Å": 0.5, "lesser_sites_passed": 1}, {"top_eV": 2.25, "neighbours_at_the_top_Å": "O 2.23, O 2.30, O 2.37, O 2.69", "next_site_eV": 2.04, "neighbours_there_Å": "O 2.37, O 2.44, O 2.51, O 2.59, N 2.66, Hf 3.02", "guest_moves_Å": 3.0, "film's_largest_move_Å": 0.1}], "film's_bonds_changed_at_the_end": {"broken": {"Hf–O": 7, "Hf–N": 5, "Si–O": 1}, "made": {"Hf–O": 7, "Hf–N": 4}}, "lasting_change_in_the_film_eV": 1.38}}, "cell 2": {"search": "225 pulls and 9 bands met 46 sites and 17 converged saddles, in 6,198 force calls, of which the last 3,888 gained little or nothing.", "barrier_eV": {"r²SCAN": 1.95, "r²SCAN+rVV10": 1.97, "PBEsol": 1.82, "HSE06": 1.89, "DD-PBE0": 1.91}, "r²SCAN": {"lowest_site": {"film's_bonds_changed": "none", "neighbours_Å": "N 2.17, O 2.29, O 2.39", "guest's_Bader_charge_e": 0.58, "cell's_moment_μB": 0, "film's_strain_energy_eV": 0.37, "atoms_within_3.6_Å_of_the_guest_xyz": "N -1.11 -1.81 0.48; O 1.52 1.62 0.55; O -0.96 2.18 -0.21; O 1.17 -1.03 -2.31; O 2.62 -0.78 0.53; Si -2.62 -1.02 0.29; Si 2.84 0.81 0.10; O -2.45 -0.14 1.71; O -2.77 -0.48 -1.29; Hf 0.05 2.74 1.55; Si 1.84 0.40 -2.78; O 1.67 -2.94 -0.20; Hf -1.07 -1.75 2.71; O 0.66 1.46 -3.00; O 0.83 -1.27 3.08; N 3.06 0.68 -1.64; Hf -0.27 -3.53 -0.13; Hf 2.01 -2.38 1.79"}, "highest_top": {"distance_from_the_lowest_site_Å": 9.2, "film's_bonds_changed_since_then": "none", "neighbours_Å": "O 2.19, O 2.19, O 2.35, O 2.37, O 2.61, O 2.64", "guest's_Bader_charge_e": 0.62, "cell's_moment_μB": 0, "film's_strain_energy_eV": 1.06, "atoms_within_3.6_Å_of_the_guest_xyz": "O 1.61 0.15 1.48; O -0.13 -0.48 -2.14; O -2.31 -0.40 -0.21; O -0.94 -0.82 2.02; Si 0.81 0.86 -2.22; O 2.12 0.73 -1.33; Si 0.43 -0.13 2.58; O -0.29 1.98 -1.73; Si -2.08 -1.48 1.07; N -1.97 2.32 0.56; Si -2.97 1.13 -0.15; Hf 2.83 1.52 0.46; O -1.50 -2.89 0.54; O -0.03 1.30 3.08; O 1.51 3.09 -0.04; Si -0.44 -1.92 -2.85"}, "hops": [{"top_eV": 1.92, "neighbours_at_the_top_Å": "O 2.15, O 2.16, O 2.18, O 2.67", "next_site_eV": 0.05, "neighbours_there_Å": "N 2.39, O 2.57", "guest_moves_Å": 6.1, "film's_largest_move_Å": 0.2, "lesser_sites_passed": 1}, {"top_eV": 1.24, "neighbours_at_the_top_Å": "O 2.25, O 2.28, O 2.40, O 2.51, N 2.54, Hf 2.75", "next_site_eV": 0.39, "neighbours_there_Å": "O 2.29, O 2.39, Hf 3.12", "guest_moves_Å": 6.5, "film's_largest_move_Å": 0.2}, {"top_eV": 1.95, "neighbours_at_the_top_Å": "O 2.19, O 2.19, O 2.35, O 2.37, O 2.61, O 2.64", "next_site_eV": 1.09, "neighbours_there_Å": "O 2.19, N 2.21, O 2.31, O 2.69, Hf 2.73", "guest_moves_Å": 4.5, "film's_largest_move_Å": 0.6}], "film's_bonds_changed_at_the_end": {"broken": {"Hf–O": 2}}, "lasting_change_in_the_film_eV": 0.0}}}, "doubts": ["Some of these results are doubtful; see the notes after them."], "notes_on_the_results": {"doubts": ["In cell 1 the guest leaves the film damaged, so a lower way probably exists, which may be a collective one."]}, "run_times": ["further relaxations at one charge, in r²SCAN at the searches' cutoff, in our DFT code, 2 runs (111 atoms): 58 to 78 s each on one H100.", "a stretch of the search for hops, in r²SCAN at the searches' cutoff, in our DFT code, 4 runs (111 atoms): 403 to 1,121 s each on one H100.", "searches for saddles and their ends with a learned potential, and not DFT, 2 runs (111 atoms): 336 to 366 s each on one shared H100.", "saddles from proposed paths, in r²SCAN at the searches' cutoff, in our DFT code (111 atoms): 130 s on one H100.", "bands that could complete a lower chain, in r²SCAN at the searches' cutoff, in our DFT code (111 atoms): 25 s on one H100.", "relaxations of the film with the guest taken out, in r²SCAN at the searches' cutoff, in our DFT code, 3 runs (110 atoms): 139 to 256 s each on 4 vCPUs (AMD EPYC 9755).", "single points in r²SCAN, with the search for lower states, in our DFT code, 7 runs (110 to 111 atoms): 85 to 689 s each on 8 vCPUs (AMD EPYC 9755).", "single points in r²SCAN, then r²SCAN+rVV10, then PBEsol, with the search for lower states, in our DFT code, 6 runs (111 atoms): 183 to 277 s each on 8 vCPUs (AMD EPYC 9755).", "single points in HSE06, then DD-PBE0, with the search for lower states, in our DFT code, 6 runs (111 atoms): 18 to 26 s each on one H100.", "single point with r²SCAN, then the RPA, in our DFT code, 3 runs (111 atoms): 40 to 56 s each on one H100."]}